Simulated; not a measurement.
{"formula": "HfRhSn", "space_group": "P-62c", "property": "relaxed structure and formation energy", "method": {"name": "r²SCAN", "program": "dft", "known_error": "On alloys and other crystals with few anions or none in our tests, it missed measured formation enthalpies by 0.05 eV per atom and volumes by 1.5% on average. Its competing phases and elements may have used one too. Put on one zero, their energies agreed within 0.13 meV per atom in nine of ten, but about one magnetic run in fifty ended in another state."}, "notes": ["A learned potential took the relaxation's first steps, and DFT finished it. No distortion of lower symmetry was looked for, except any that an order of spins or orbitals brings, so the crystal may be unstable against one.", "The values with spin–orbit coupling rest on a further run, with no atom moved. All the others leave it out.", "The hull is built from a list of measured and predicted phases of these elements, in the same method. Most of those were relaxed by a learned potential and then loosely by DFT, which in a few left the potential's cell as it was.", "In our tests the cohesive energies of 22 transition metals missed by 0.4 eV per atom on average, and a compound carries its elements' errors in proportion.", "The states at the Fermi level are averaged over about 0.1 eV.", "A label such as Rh1 counts that element's sites, in the structure's order.", "The formation energy is relative to hcp Hf, fcc Rh and grey Sn.", "r²SCAN puts grey tin, the reference for Sn, about 0.1 eV per atom too far below white tin, the metal (against the real difference in Mehl et al., arXiv:2010.07168). So a metal's formation energy can be about 0.1 eV too high for each Sn atom, as our fit to measured intermetallics also finds, with a wide scatter. That changes its energy above the hull only where elemental Sn is a competing phase."], "structure": {"cell": {"a": 7.329, "c": 7.216}, "sites": [["Hf", "6h", 0.018, 0.406, 0.25], ["Rh", "2b", 0, 0, 0.25], ["Rh", "4f", "1/3", "2/3", 0.5373], ["Sn", "6g", 0.7295, 0, 0]], "relaxed_in": "r²SCAN", "before_relaxation": {"source": "a calculated one from the Materials Project", "space_group": "P-62c", "cell": {"a": 7.325, "c": 7.209}, "sites": [["Hf", "6h", 0.0179, 0.4056, 0.25], ["Rh", "2b", 0, 0, 0.25], ["Rh", "4f", "1/3", "2/3", 0.5364], ["Sn", "6g", 0.7291, 0, 0]]}}, "values": {"formation_energy_eV_per_atom": -0.773, "energy_above_hull_meV_per_atom": 0, "cohesive_energy_eV_per_atom": 5.79, "band_gap_eV": 0.0, "states_at_fermi_level_per_eV_per_atom": 0.38, "unenhanced_sommerfeld_coefficient_mJ_per_K2_per_mol_of_atoms": 0.9, "density_g_per_cm3": 11.88, "volume_Å3_per_atom": 18.65, "magnetic_order": "none", "formation_energy_with_spin_orbit_eV_per_atom": -0.772, "band_gap_with_spin_orbit_eV": 0.0, "states_at_fermi_level_with_spin_orbit_per_eV_per_atom": 0.38, "dimensions_of_bonding": 3, "is_polar": false, "nearest_neighbours_Å": {"Rh–Sn": 2.68, "Hf–Rh": 2.81}, "neighbours": {"Hf": "5 Rh (2 at 2.81, 1 at 2.91 and 2 at 2.98 Å), 6 Sn (2 at 3.03, 2 at 3.08 and 2 at 3.21 Å) and 4 Hf (2 at 3.61 and 2 at 3.71 Å)", "Rh1": "6 Sn at 2.68 Å and 3 Hf at 2.91 Å", "Rh2": "3 Sn at 2.72 Å, 6 Hf (3 at 2.81 and 3 at 2.98 Å) and 1 Rh at 3.07 Å", "Sn": "4 Rh (2 at 2.68 and 2 at 2.72 Å) and 6 Hf (2 at 3.03, 2 at 3.08 and 2 at 3.21 Å)"}, "shortest_distances_of_other_pairs_Å": {"Sn–Sn": 3.43}, "lowest_mixture_of_other_formulas": [{"formula": "Hf2Rh3Sn2", "space_group": "R3m", "share_of_atoms": 0.778, "formation_energy_eV_per_atom": -0.844, "structure_is_by_analogy": true}, {"formula": "Hf5Sn4", "space_group": "P6_3/mcm", "share_of_atoms": 0.167, "formation_energy_eV_per_atom": -0.436, "structure_is_from": "the Materials Project"}, {"formula": "HfSn2", "space_group": "P6_222", "share_of_atoms": 0.056, "formation_energy_eV_per_atom": -0.264, "structure_is_from": "the Materials Project"}], "energy_above_that_mixture_meV_per_atom": -29}, "notes_on_the_results": {"notes": ["Another structure of this formula, one from the Materials Project in space group P-62m, lies 17 meV per atom above the crystal.", "The relaxed crystal is itself among the listed phases, one from the Materials Project, and the Materials Project or the COD lists a sample in its space group.", "No lower state came from starting with parallel spins."]}, "run_times": {"relaxation_and_ground_state": ["r²SCAN single point, 5 runs (18 atoms): from 18 s (5×5×5 k-mesh, light settings) to 61 s (5×5×5 k-mesh, spin-polarised, light settings) on 4 vCPUs (AMD EPYC), summing to 3.6 min.", "r²SCAN relaxation (18 atoms, 150 k-points, 6 steps): 29 s on 16 vCPUs (AMD EPYC).", "r²SCAN single point with band energies (18 atoms, 162 k-points, bands at 80 k-points): 38 s on 16 vCPUs (AMD EPYC).", "r²SCAN single point with density of states (18 atoms, 4×4×4 k-mesh, 8×8×8 k-mesh for the density of states): 20 s on 16 vCPUs (AMD EPYC).", "r²SCAN+SOC single point with density of states (18 atoms, 4×4×4 k-mesh, 8×8×8 k-mesh for the density of states): 84 s on 16 vCPUs (AMD EPYC).", "Together these used 60 vCPU-minutes."]}}